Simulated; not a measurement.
{"step": "Si2H6* → 2 SiH3*", "covered_by": "(Cp)*, 7 in the cell, or 3.9 a nm²", "abbreviations": {"Cp": "cyclopentadienyl, C5H5"}, "face": "C54-TiSi₂(111)", "about": "Part of a network of reactions for the thermal atomic layer deposition of TiSi2 on itself. The slab was cut from the crystal at rev-vdW-DF2's lattice (a = 4.805, b = 8.267, c = 8.541 Å), and is 6.9 Å thick, with its lowest 42% of atoms held and Si outermost. In rev-vdW-DF2 it had the lowest surface energy of 26 endings of 9 low-index faces that aren't polar, each in its smallest cell, at chemical potentials midway between those of the film's equilibria with its two neighbouring solids. In rev-vdW-DF2's tests of this slab with Cl, CO and an adatom, a finer k-mesh than the energies' moved an energy of adsorption by up to 0.01 eV (1.1%), a wider cell (where the site was the same) by 0.006 eV (0.5%), and more held layers by 0.04 eV (3.5%), where the percentages are of those energies' mean size. The film is taken to be this form of the crystal, though it may grow in another, or be amorphous.", "method": "Plane-wave PAW DFT in our DFT code. rev-vdW-DF2 made the structures and vibrations, from starts that learned potentials proposed, and r²SCAN+rVV10, optB88-vdW and RPBE are single points on those structures. optB88-vdW is close kin to rev-vdW-DF2, so their agreement shows little. RPBE has no dispersion, so it binds large fragments too weakly, to the slab and to each other. A star marks what is adsorbed. Energies are electronic, with no zero-point energy unless they say so. PET-MAD ran with D3 dispersion. The slab is Ti32Si64, with its lowest 40 atoms held, in a cell of 1.82 nm² by 25 Å, with a dipole correction. Its k-mesh is 2×2 shifted for structures and 2×2 shifted for energies, which are extrapolated from a Gaussian smearing of 0.2 eV. Each energy had a search for lower electronic states. rev-vdW-DF2's also tested for a magnet, and the other methods have spin only where it found one. In a bond or a structure the slab's atoms are marked (s) and the layer's (l), and z is from the slab's highest atom under the layer alone. Atoms count as bonded within 1.22 times the sum of their covalent radii plus 0.1 Å, and hollows of different stacking aren't told apart. Wavenumbers are with the slab held still, so by the reduced mass the stretch of a bond to one of its atoms is too low, by up to about half where that atom is much the lighter. The layer is held still too, so the stretch of a heavy atom's bond to one of its light atoms can be several times too low. The layer's copies are spectators, and whatever the equation names is added to them. Every structure has that same count, which stay whole on the slab but are arranged anew, and its energy is taken against the layer alone, as its own search arranged it, which needn't be the lowest way. What is added can squeeze the spectators into the rest of a small cell, which can cost more than on a wide face at this coverage. Only a metal atom that is added, bare or in a complex, may bond to spectators, and not if one of its ligands is their like. Any other bond to one counts as another species, and so as another step. Whether such a layer would form, or last at a process's temperature, isn't tested here. Each reactant and product is at its lowest found, in a cell of its own with the whole layer. But Si2H6* was sought by landing the free molecule, so a lower form may lie behind a barrier. A path may pass through such a form, and the values still count from the given one.", "the_layer_alone_in_rev-vdW-DF2": {"copies_by_their_bonds": {"C to 1 Si": 6, "C to 1 Si and 1 Ti; H to 1 Ti": 1}}, "search": "The learned potential PET-MAD began 18 scans and 40 guesses with the bonds half made, tried tops in 112 further arrangements of the spectators, and refined the lowest. DFT tried 2 of its lowest paths, and a lower one may exist. Moves between sites, of the spectators too, are taken to be faster than the step.", "known_errors": ["Against 15 barriers of small molecules on Ru, Rh, Ir and NiAl, derived from measurements (three are those of functionals that match molecular beams, one of them RPBE), the mean absolute error was 0.41 eV (46% of the mean size) in rev-vdW-DF2, 0.50 (55%) in r²SCAN+rVV10, 0.35 (39%) in optB88-vdW and 0.16 (18%) in RPBE. On average rev-vdW-DF2 put the 7 from the gas 0.56 eV (77%) too low, the 5 splittings on the surface 0.29 eV (31%) too low and the 3 recombinations 0.28 eV (22%) too high. In rev-vdW-DF2, 29 differences between them of over 0.2 eV (0.87 on average) were 58% off, and 86% had the right sign. So rev-vdW-DF2 missed our pass mark (0.2 eV and 25%, with differences under 50% off and 85% right in sign). RPBE met it. Trends between faces are barely tested. No measured case had a halogen, a precursor or a large ligand, or was on Mo or a silicide.", "That check is of clean faces. Among spectators only two values were checked, water's binding among O on Ru and CO's barrier to burning among O on Rh (with 0.44 of a layer, against the measured 0.5), and the mean absolute error was 0.18 eV (20% of the mean size) in rev-vdW-DF2, 0.33 (37%) in r²SCAN+rVV10, 0.18 (21%) in optB88-vdW and 0.27 (30%) in RPBE. These are too few for a pass.", "A lower arrangement may exist. A fragment that is no step's reactant has seldom had such a start.", "Of 161 random states and tops on covered faces, a search twice as long from another seed found one lower by over 0.1 eV for 29 (18%), by 1.12 eV at most, and only a higher one for 25. It found one for 1 of the 2 that had none.", "In 14 random cases with no spin in the narrower cells, VASP's r²SCAN+rVV10 gave the saddles' heights over their two ends within 0.008 eV of this program's on average (1.0% of their mean size), and 0.04 eV at worst."], "outcome": "The top is a saddle that was converged on DFT's forces, with a negative curvature along its mode. DFT relaxations from its two sides gave the structures before and after it. Those could stop at 0.05 eV/Å, so either may be a shelf and no true minimum.", "top_above_the_reactants_eV": {"covered": {"rev-vdW-DF2": 1.25, "r²SCAN+rVV10": 1.29, "optB88-vdW": 1.48, "RPBE": 1.79, "range": "0.54 eV, 37% of their mean size (0.23 eV without RPBE)"}}, "top_above_the_free_molecule_eV": {"covered": {"rev-vdW-DF2": 0.9, "r²SCAN+rVV10": 0.93, "optB88-vdW": 1.02, "RPBE": 2.05, "range": "1.15 eV, 94% of their mean size (0.12 eV without RPBE)", "signs": "agree"}}, "top_above_the_products_eV": {"covered": {"rev-vdW-DF2": 1.66, "r²SCAN+rVV10": 1.66, "optB88-vdW": 1.66, "RPBE": 1.53, "range": "0.13 eV, 8% of their mean size (0.00 eV without RPBE)"}}, "reaction_energy_eV": {"covered": {"rev-vdW-DF2": -0.42, "r²SCAN+rVV10": -0.37, "optB88-vdW": -0.18, "RPBE": 0.26, "range": "0.68 eV, 221% of their mean size (0.24 eV without RPBE)", "signs": "differ, but only by RPBE's"}, "clean": {"rev-vdW-DF2": -0.34, "r²SCAN+rVV10": -0.37, "optB88-vdW": -0.3, "RPBE": -0.29}}, "entrance": {"about": "A rough estimate of what it costs to get through the layer. PET-MAD pressed the molecule through the layer onto the slab and lifted it off in several ways, and DFT relaxed only the highest point of the lowest one or two, with the height of its centre held and springs that keep its bonds from stretching far, which can raise it. A point whose layer then moved by over 0.8 Å is passed over, so the easiest way in may be lower. It lay 1.9 Å from the slab. That is no saddle, it includes any rearranging of the layer, and the factor has no entropy. The layer moved by up to 0.4 Å in that relaxation, so a point further in may lie higher.", "above_the_free_molecule_eV": {"rev-vdW-DF2": 0.69, "r²SCAN+rVV10": 0.72, "optB88-vdW": 0.71, "RPBE": 1.96, "range": "1.27 eV, 125% of their mean size (0.03 eV without RPBE)", "signs": "agree"}, "°C": [200, 300, 400], "log10_Boltzmann_factor": {"rev-vdW-DF2": [-7.4, -6.1, -5.2], "r²SCAN+rVV10": [-7.7, -6.3, -5.4], "optB88-vdW": [-7.5, -6.2, -5.3], "RPBE": [-20.8, -17.2, -14.6], "range": [13.4, 11.1, 9.4], "range_without_RPBE": [0.3, 0.2, 0.2]}}, "rates": {"about": "By transition-state theory, at kT/h over the highest in free energy of the top and the two sides, with no tunnelling, diffusion or count of equivalent paths. Where two fragments meet, a constant is per site, and is to be multiplied by both coverages. The adsorbate's atoms vibrate harmonically on a rigid slab, with imaginary modes and those under 50 cm⁻¹ raised to that, which understates the entropy of what is loosely bound. They leave out the layer's own vibrations and the entropy of its arrangements.", "°C": [200, 300, 400], "forward": {"rev-vdW-DF2_zero_point_change_to_the_top_eV": -0.05, "rev-vdW-DF2_prefactor_over_the_top_at_300_°C_per_s": "2.3e+10", "log10_rate_constant_per_s": {"rev-vdW-DF2": [-2.3, -0.2, 1.4], "r²SCAN+rVV10": [-2.8, -0.6, 1.0], "optB88-vdW": [-4.8, -2.2, -0.4], "RPBE": [-8.1, -5.0, -2.7], "range": [5.8, 4.8, 4.1], "range_without_RPBE": [2.5, 2.0, 1.8]}}, "backward": {"rev-vdW-DF2_zero_point_change_to_the_top_eV": 0.01, "rev-vdW-DF2_prefactor_over_the_top_at_300_°C_per_s": "3.6e+13", "log10_rate_constant_per_s": {"rev-vdW-DF2": [-4.3, -1.1, 1.1], "r²SCAN+rVV10": [-4.3, -1.1, 1.1], "optB88-vdW": [-4.3, -1.1, 1.1], "RPBE": [-3.0, 0.0, 2.1], "range": [1.3, 1.1, 1.0], "range_without_RPBE": [0.0, 0.0, 0.0]}}, "from_the_gas": {"about": "Of an ideal gas that is trapped at every collision, and then either leaves or takes this step, on 15 sites a nm². It assumes a free way to where the path begins, which may be a ready hole in the layer, so the real chance may be orders of magnitude lower, as by the entrance's factor.", "collisions_per_site_and_s_at_10_Pa": [10000.0, 9300.0, 8600.0], "log10_chance_per_collision_if_the_way_in_is_free": {"rev-vdW-DF2": [-14.7, -12.9, -11.7], "r²SCAN+rVV10": [-15.0, -13.2, -11.9], "optB88-vdW": [-15.9, -13.9, -12.5], "RPBE": [-26.9, -23.0, -20.3], "range": [12.2, 10.1, 8.6], "range_without_RPBE": [1.2, 1.0, 0.8]}}}, "in_rev-vdW-DF2": {"apart": {"Si2H6*": "it lies clear of the slab", "SiH3*": "Si to 1 Si and 2 Ti; H to 1 Ti (×2)"}, "along_the_path": {"before": {"eV_against_the_top_on_the_structures_mesh": -0.43, "parting_Si1–Si5_Å": 2.38, "bonded": "Si to 2 Si and 2 Ti; H to 1 Ti (×2)"}, "top": {"eV_against_the_top_on_the_structures_mesh": 0.0, "parting_Si1–Si5_Å": 2.76, "bonded": "Si to 2 Si and 2 Ti; H to 1 Ti (×2); Si to 1 Si"}, "after": {"eV_against_the_top_on_the_structures_mesh": -0.68, "parting_Si1–Si5_Å": 3.31, "bonded": "Si to 2 Si and 2 Ti; H to 1 Si and 1 Ti; H to 1 Ti; Si to 1 Si"}}, "at_the_top": {"bonds_to_the_slab_Å": {"Si1–Si(s)": [2.45, 2.56], "Si1–Ti(s)": [2.46, 2.68], "H3–Ti(s)": [1.91], "H4–Ti(s)": [1.84], "Si5–Si(s)": [2.54]}, "own_bonds_Å": {"Si1–H2": 1.49, "Si1–H3": 1.64, "Si1–H4": 1.74, "Si1–Si5": 2.76, "Si5–H6": 1.5, "Si5–H7": 1.5, "Si5–H8": 1.49}, "bader_charge_e": -0.53, "bader_charges_e": {"Si1": 1.24, "H2": -0.59, "H3": -0.61, "H4": -0.51, "Si5": 1.83, "H6": -0.62, "H7": -0.63, "H8": -0.63}, "work_function_eV": {"the_layer_alone": 4.3, "with_it": 4.23}, "wavenumbers_cm-1": "147i 104 174 224 227 235 287 397 451 484 572 638 687 799 877 916 961 1208 1341 1392 2092 2122 2174 2185", "to_the_nearest_spectators_Å": ["H2–H(l) 1.90", "H2–C(l) 2.48", "H8–C(l) 2.71"], "structure_Å": "Si1 0.00 0.00 0.54; H2 0.47 0.71 1.76; H3 -1.18 1.08 0.18; H4 1.20 -1.26 0.56; Si5 -1.57 -1.52 2.24; H6 -1.87 -2.96 2.49; H7 -0.59 -1.13 3.30; H8 -2.83 -0.73 2.37; Ti(s) -0.99 1.05 -1.72; Ti(s) 1.09 -1.26 -1.27; Si(s) 1.65 1.31 -0.90; Si(s) -1.29 -1.92 -0.26; H(l) 1.50 -0.39 2.92; C(l) -0.35 2.35 3.43; C(l) -5.17 0.11 3.44"}}, "notes": ["On the clean face's lowest proposed path DFT found no saddle, as it only falls towards the products, so there is no top to compare.", "Si2H6* is bound differently on the clean face (Si to 1 Si and 1 Ti; H to 1 Si and 1 Ti), so the two faces' values are of unlike states.", "Some of the clean face's values are from a cell of another width.", "In RPBE the reactant lies above the free molecule at this structure, so barriers and rates from that state mean little there."], "doubts": ["Some of these results are doubtful; see the notes after them."], "notes_on_the_results": {"doubts": ["In rev-vdW-DF2 2 of 5 starts of Si2H6* on the clean face didn't stay as they were. The lowest of those became SiH3SiH2* + H*, 0.02 eV below the given state, which may be short-lived.", "SiH3*, with the layer, moves an atom of the slab by about 1.3 Å, so it doesn't simply lie on the face as that was cut."]}, "run_times": ["a search for a fragment's layers with the learned potential PET-MAD (216 atoms): 9,488 s on 16 vCPUs (AMD EPYC).", "anneals by molecular dynamics, and relaxations with a learned potential, and not DFT (166 atoms): 108 s on one shared H100.", "relaxations with a learned potential, and not DFT (166 atoms): 3 s on one shared H100.", "rev-vdW-DF2 relaxation of a slab in our DFT code, 4 runs (166 atoms): 396 to 634 s each on 16 vCPUs (AMD EPYC).", "rev-vdW-DF2 single point on a slab in our DFT code, with a search for lower electronic states, 3 runs (166 to 174 atoms): 70 to 400 s each on 16 vCPUs (AMD EPYC, Intel Xeon).", "a search for a fragment's poses with the learned potential PET-MAD (104 atoms): 410 s on 16 vCPUs (Intel Xeon).", "a search for a step's saddles with the learned potential PET-MAD, 2 runs (104 to 174 atoms): 1,384 to 3,902 s each on 16 vCPUs (AMD EPYC).", "a search for a fragment's poses among spectators with the learned potential PET-MAD (174 atoms): 2,005 s on 16 vCPUs (Intel Xeon).", "rev-vdW-DF2 search for a saddle and its ends in our DFT code, with the learned potential PET-MAD choosing the steps (174 atoms): 2,153 s on 16 vCPUs (Intel Xeon).", "r²SCAN+rVV10 single point on a slab in our DFT code, with a search for lower electronic states, 2 runs (166 to 174 atoms): 147 to 179 s each on 16 vCPUs (AMD EPYC, Intel Xeon).", "optB88-vdW single point on a slab in our DFT code, with a search for lower electronic states, 2 runs (166 to 174 atoms): 44 to 78 s each on 16 vCPUs (AMD EPYC, Intel Xeon).", "RPBE single point on a slab in our DFT code, with a search for lower electronic states, 2 runs (166 to 174 atoms): 33 to 40 s each on 16 vCPUs (AMD EPYC).", "rev-vdW-DF2 force constants of an adsorbate by finite differences in our DFT code, 2 runs (174 atoms): 917 to 946 s each on 16 vCPUs (Intel Xeon)."]}